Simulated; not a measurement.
{"property": "binding energies and charge levels of a defect pair", "host": "monoclinic ZrO₂", "formula": "ZrO2", "space_group": "P2_1/c", "defect": "Hf on a site of Zr next to an interstitial H", "symbol": "Hf_Zr–H_i", "method": "The defects' values and the gaps are calculated by DFT, and not measured. The main ones are the hybrid HSE06's, with PBE0's and r²SCAN's beside them where those were obtained. The program is the DFT code, a plane-wave PAW code, at 420 eV, with one mean-value k-point in each supercell. In every functional the cell is held at r²SCAN's lattice, and the host's sites and the distances between them are r²SCAN's. At each charge r²SCAN relaxed many starts in the small cell (sites, bonds made or broken, spins and random moves), and the best of those in the main cell. HSE06 then relaxed the best few at the charges that might be stable, with further starts where a carrier might settle on one atom. PBE0, whose gap is wider, relaxed HSE06's lowest states again. Charged cells have Kumagai and Oba's correction (Phys. Rev. B 89, 195205), by our own code, with the static permittivity. Band edges are the perfect crystal's in the same functional, a hybrid's from a coarse mesh plus r²SCAN's change to a fine one, and they aren't shifted to the measured gap. As a check of the size, r²SCAN's lowest structures were relaxed again in the large cell. There is no spin–orbit coupling, dispersion term or vibrational energy. Each run's spin is collinear and fixed. Open shells with no net spin were tried only on dangling bonds in a covalent crystal, or where some moments had turned over by themselves. Holes on separate anions were mostly tried only with parallel spins, so their net spin is undecided.", "known_error": "Against 60 measured levels of pairs, most of them in Si and none a deep one in an oxide, this method's HSE06 missed by 0.09 eV on average and by at most 0.42, so close levels or spins may be in the wrong order, and 14 of the 60 came out metastable or at or beyond a band's edge. Against 18 measured binding energies HSE06 missed by 0.21 eV on average and by at most 0.74, nearly always binding too strongly. Other functionals' values weren't checked against measurements. Levels in wide-gap oxides and nitrides are probably less sure, since they move with the share of exact exchange. The large cell moved about 95% of r²SCAN's levels and bindings by 0.09 eV or less, though it tends to move a layered host's further. Searching 61 defects again, with three times the random moves, found a lower state in HSE06 for 5 of them, by 0.2 to 0.5 eV, and at 7 of 183 stable charges.", "definitions": "The two parts are nearest neighbours of their kinds of site, and an interstitial lies beside its partner or on an atom beside it. A binding energy is the separate parts' energy less the pair's, so it's positive where they attract. At a fixed charge the parts share it in the cheapest way that their counted states allow, which may leave a hole (h⁺) or an electron (e⁻) to the crystal. At a given Fermi level each has its own stable charge, and electrons come and go at that level. A neutral defect is the lowest of its neutral state and its charged ones with their carriers given to the crystal, at the band's edge or self-trapped. Each charge has the lowest sites, shape and spin that were found for it, so a level may join states on unlike sites. Levels are thermodynamic. Stable charges, structures and unlabelled values are HSE06's. A level at or just beyond an edge is of a localised state, and may lie inside the real gap, above all where HSE06's is too narrow. Another functional's values are for the same charges, from its own valence band, and may lie outside its own gap. They're left out where no such state was obtained in it, or its lowest isn't counted. A state isn't counted if a carrier has over 30% of its weight spread on the far half of the atoms, so shallow, hydrogen-like levels are missing, and such a donor or acceptor shows as charged across the gap. Nor is one in which the host breaks down at an extreme charge, by joining its anions with more holes than the parts bring or by further atoms leaving their sites, though most that have a milder charge's shape do count, as do most pairs with v_O at +2. Such states weren't searched in full. A state's energy is its cell's less the perfect cell's, with its electrons exchanged at the valence band's top and no reservoir for its atoms. Its nearest atoms are in Å from its middle. An atom's moment is the spin in its share of the cell, which can be a neighbour's dangling bond's. A small v is a vacancy.", "band_gap_eV": {"HSE06": 5.21, "PBE0": 5.97, "r2SCAN": 4.16}, "binding_energies": {"at_fixed_charge": [{"reaction": "Hf_Zr(0) + H_i(+1) → Hf_Zr–H_i(+1)", "binding_eV": {"HSE06": 0.01, "PBE0": 0.01, "r2SCAN": 0.01, "r2SCAN_in_the_large_cell": 0.02}}, {"reaction": "Hf_Zr(0) + H_i(-1) → Hf_Zr–H_i(-1)", "binding_eV": {"HSE06": 0.01, "PBE0": 0.01, "r2SCAN": 0.02, "r2SCAN_in_the_large_cell": 0.02}}], "by_fermi_level_in_HSE06": [{"fermi_level": "the host's own trapped hole's", "reaction": "Hf_Zr(0) + H_i(+1) → Hf_Zr–H_i(+1)", "binding_eV": {"HSE06": 0.01}}, {"fermi_level": "mid-gap", "reaction": "Hf_Zr(0) + H_i(+1) → Hf_Zr–H_i(+1)", "binding_eV": {"HSE06": 0.01}}, {"fermi_level": "the conduction band's bottom", "reaction": "Hf_Zr(0) + H_i(-1) → Hf_Zr–H_i(-1)", "binding_eV": {"HSE06": 0.01}}], "between_neutral_defects_in_HSE06": {"binding_eV": {"HSE06": -0.06}, "with_their_carriers_in_the_crystal": []}}, "stable_charges_in_HSE06": [1, -1], "charge_transition_levels": [{"transition": "(+1/-1)", "above_valence_band_eV": {"HSE06": 4.0, "PBE0": 4.39, "r2SCAN": 3.23, "r2SCAN_in_the_large_cell": 3.22}, "below_conduction_band_in_HSE06_eV": 1.21}], "levels_of_metastable_charges_between": [{"transition": "(+1/0)", "above_valence_band_eV": {"HSE06": 5.08}, "below_conduction_band_in_HSE06_eV": 0.13}, {"transition": "(0/-1)", "above_valence_band_eV": {"HSE06": 2.91}, "below_conduction_band_in_HSE06_eV": 2.29}], "parts_alone": {"Hf_Zr": {"stable_charges_in_HSE06": [0], "charge_transition_levels": []}, "H_i": {"stable_charges_in_HSE06": [1, -1], "charge_transition_levels": [{"transition": "(+1/-1)", "above_valence_band_eV": {"HSE06": 4.0, "PBE0": 4.39, "r2SCAN": 3.23, "r2SCAN_in_the_large_cell": 3.23}, "below_conduction_band_in_HSE06_eV": 1.21}], "levels_of_metastable_charges_between": [{"transition": "(+1/0)", "above_valence_band_eV": {"HSE06": 5.01}, "below_conduction_band_in_HSE06_eV": 0.2}, {"transition": "(0/-1)", "above_valence_band_eV": {"HSE06": 2.99}, "below_conduction_band_in_HSE06_eV": 2.22}]}}, "states": [{"method": "HSE06", "charge": 1, "stable_for_fermi_levels_eV": [0.0, 4.0], "net_spin_μB": 0, "structure": "One H lies between the sites, with 1 O at 0.97 Å. One Hf lies on a 7-fold site of Zr, with 7 O at 2.07 to 2.20 Å and 1 H at 2.35 Å. Those two atoms are 2.35 Å apart.", "energy_eV": {"HSE06": -11554.3}, "of_which_Kumagai_Oba_correction_eV": 0.159, "nearest_atoms": ["H 1.16 0.12 -0.17", "Hf -1.16 -0.12 0.17", "O 0.78 0.88 0.31", "O 0.21 -1.51 -0.58", "O -2.61 -1.22 1.15", "O -1.68 1.39 -1.23", "O -2.15 -1.13 -1.46", "O -0.25 -0.73 2.03", "O -2.08 1.46 1.38", "O 2.57 -1.17 1.13", "O 3.01 -1.10 -1.49", "Zr 1.50 0.33 2.42", "Zr 1.99 2.64 -0.31", "O 1.18 1.88 -2.17", "O 2.98 1.51 1.37", "O 3.50 1.43 -1.25", "Zr 1.91 -2.70 -0.26"], "next_state_found": {"method": "HSE06", "higher_by_eV": {"HSE06": 0.04}, "net_spin_μB": 0, "structure": "One H lies between the sites, with 1 O at 0.97 Å. One Hf lies on a 7-fold site of Zr, with 7 O at 2.08 to 2.23 Å and 1 H at 2.42 Å. Those two atoms are 2.42 Å apart."}}, {"method": "HSE06", "charge": 0, "stable_for_fermi_levels_eV": null, "net_spin_μB": 1, "structure": "One H lies between the sites, with 1 O at 0.98 Å. One Hf lies on a 7-fold site of Zr, with 7 O at 2.07 to 2.20 Å and 1 H at 2.40 Å. Those two atoms are 2.40 Å apart. Its largest moments, in μB, are 0.31 on Zr, 0.13 on Zr and 0.10 on H.", "energy_eV": {"HSE06": -11549.221}, "of_which_Kumagai_Oba_correction_eV": 0}, {"method": "HSE06", "charge": -1, "stable_for_fermi_levels_eV": [4.0, 5.21], "net_spin_μB": 0, "structure": "One H lies between the sites, with 2 Zr at 1.99 to 2.03 Å and 4 O at 2.15 to 2.26 Å. One Hf lies on a 7-fold site of Zr, with 7 O at 2.06 to 2.25 Å. Those two atoms are 4.06 Å apart.", "energy_eV": {"HSE06": -11546.306}, "of_which_Kumagai_Oba_correction_eV": 0.0, "nearest_atoms": ["H 1.35 -1.26 -0.84", "Hf -1.35 1.26 0.84", "Zr 1.36 0.67 -1.31", "Zr 0.91 -1.35 1.14", "O -2.55 2.77 1.58", "O -3.11 0.19 0.56", "O -0.46 -0.22 -0.35", "O -0.67 -0.23 2.24", "O 0.20 2.39 -0.14", "O -2.15 1.97 -1.04", "O 2.74 -0.50 -2.31", "O 0.15 -2.93 -0.13", "O -0.20 2.30 2.48", "O 2.04 0.29 0.64", "Zr -0.86 -1.78 -1.77", "O 0.23 -0.28 -3.01", "O 0.68 -2.92 -2.78", "O 3.05 -3.28 -1.09", "O 2.63 -2.45 1.51"], "next_state_found": {"method": "HSE06", "higher_by_eV": {"HSE06": 0.03}, "net_spin_μB": 0, "structure": "One Hf lies on a 7-fold site of Zr, with 7 O at 2.08 to 2.23 Å and 1 H at 2.52 Å. One H lies between the sites, with 2 Zr at 2.00 Å and 4 O at 2.16 to 2.24 Å. Those two atoms are 2.52 Å apart."}}], "search": {"charges_tried": [-3, -2, -1, 0, 1], "r2SCAN_relaxations_in_the_small_cell": 276, "r2SCAN_relaxations_in_the_main_cell": 27, "HSE06_relaxations": 14}, "host_crystal": {"lattice": "relaxed in r²SCAN", "primitive_cell_Å": ["5.1540 0.0000 -0.0098", "0.0000 5.2256 0.0000", "-0.8618 0.0000 5.2606"], "atoms_Å": ["Zr 0.9036 0.2201 1.5249", "Zr 3.3885 5.0055 3.7259", "Zr 3.8195 2.8328 1.0956", "Zr 0.4727 2.3927 4.1552", "O -0.1904 3.8812 2.7459", "O 4.4826 1.3444 2.5049", "O 4.0516 1.2684 5.1352", "O 0.2405 3.9572 0.1156", "O 1.6574 0.8734 3.4432", "O 2.6348 4.3522 1.8076", "O 2.2039 3.4861 4.4379", "O 2.0883 1.7394 0.8129"], "static_permittivity_in_r2SCAN_xx_yy_zz": [22.5, 21.0, 16.8], "supercells": {"small": {"atoms": 72, "nearest_image_Å": 9.6}, "main": {"atoms": 144, "nearest_image_Å": 12.5, "matrix": [[-1, -2, -1], [1, -2, 1], [-2, 1, 1]], "k_point": [0.23, -0.23, 0.208]}, "large": {"atoms": 288, "nearest_image_Å": 16}}}, "notes_on_the_results": {"notes_with_values_in_HSE06_unless_they_name_another_method": ["In HSE06 the host traps a hole by itself, 0.17 eV from the band's edge, so a further one that a defect holds no more than 0.05 eV deeper isn't counted."]}, "run_times": ["search of many r²SCAN relaxations, four at a time, in the small cell, 8 runs (72 to 73 atoms): 351 to 1,237 s each on 16 vCPUs (AMD EPYC).", "r²SCAN relaxation, in the main cell, 28 runs: 39 to 249 s each on 8 vCPUs (AMD EPYC, Intel Xeon).", "HSE06 band edges, in the primitive cell (12 atoms): 15 s on 32 vCPUs (AMD EPYC).", "r²SCAN band edges, in the primitive cell, 2 runs (12 atoms): 4 to 33 s each on 32 vCPUs (AMD EPYC).", "HSE06 relaxation, in the main cell, 15 runs: 6 to 25 s each on one H100.", "r²SCAN relaxation, in the large cell, 3 runs: 4 to 6 s each on one H100.", "PBE0 relaxation, in the main cell, 3 runs: 6 to 7 s each on one H100.", "PBE0 band edges, in the primitive cell (12 atoms): 13 s on 32 vCPUs (AMD EPYC)."]}